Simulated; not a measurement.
{"formula": "C6H6CoNO3P", "space_group": "P-1", "property": "band gap and magnetic moments under pressure", "method": {"name": "r²SCAN+rVV10, from cells of slightly less and more volume with the shape and atoms relaxed, at 0 K", "program": "dft", "known_error": "In our tests of r²SCAN on nine mostly stiff crystals without moments, the gap's dE/d ln V was on average 1.0 eV from the measured one and its dE/dP 7 meV per GPa, though a soft crystal's error per GPa can be many times that, and those tests say nothing of a magnet's slopes."}, "notes": ["Its molecules, chains or layers are only weakly bound to one another, so the modulus, and any slope per GPa, is rough.", "The remaining notes are on the crystal's structure and ground state.", "Without a U, the gap in r²SCAN+rVV10 of a compound with moments on an open d shell can be several times too narrow.", "r²SCAN+rVV10 can choose the wrong magnetic order, or give one to a crystal that really has none."], "values": {"gap_slope_with_pressure_meV_per_GPa": -68.0, "gap_slope_with_log_volume_eV": 1.2, "least_direct_gap_slope_with_log_volume_eV": 1.1, "log_moment_slope_with_log_volume": 0.07, "hydrostatic_bulk_modulus_GPa": 17.6}, "structure": {"cell": {"a": 5.015, "b": 8.492, "c": 8.586, "alpha": 75.67, "beta": 86.26, "gamma": 84.32}, "sites": [["N", "2i", 0.1079, 0.3551, 0.2767], ["H", "2i", 0.2056, 0.6949, 0.5545], ["H", "2i", 0.194, 0.0951, 0.9861], ["H", "2i", 0.2023, 0.712, 0.0118], ["H", "2i", 0.4048, 0.4255, 0.1051], ["H", "2i", 0.4315, 0.4133, 0.6301], ["H", "2i", 0.4844, 0.1605, 0.868], ["Co", "2i", 0.2848, 0.1287, 0.3442], ["C", "2i", 0.1217, 0.6006, 0.6493], ["C", "2i", 0.1074, 0.6268, 0.1105], ["C", "2i", 0.1339, 0.3269, 0.8161], ["C", "2i", 0.2197, 0.468, 0.1599], ["C", "2i", 0.2463, 0.4446, 0.692], ["C", "2i", 0.2668, 0.1584, 0.8664], ["P", "2i", 0.2188, 0.037, 0.725], ["O", "2i", 0.0823, 0.9743, 0.2799], ["O", "2i", 0.3438, 0.1283, 0.5647], ["O", "2i", 0.3759, 0.8701, 0.7839]], "relaxed_in": "r²SCAN+rVV10", "starting_structure": "a measured one from the Crystallography Open Database"}, "ground_state": {"method": "r²SCAN+rVV10", "program": "dft", "energy_above_hull_meV_per_atom": 157, "band_gap_eV": 1.92, "magnetic_order": "antiferromagnetic"}, "notes_on_the_results": {"notes": ["With 2% less and more volume (steps of 0.02 in ln V), and the shape and atoms relaxed, in the same magnetic order, the pressure changes by +0.39 and −0.31 GPa, which is a bulk modulus of 17.6 GPa. Each 1% of volume changes a by 0.37%, b by 0.33% and c by 0.34%, and the angles too.", "The r²SCAN+rVV10 gap changes by −24 meV when squeezed and by +24 meV when stretched, so dE/d ln V is 1.20 eV and dE/dP is −68.0 meV per GPa.", "The least direct gap changes by −22 meV when squeezed and by +22 meV when stretched, so its dE/d ln V is 1.10 eV and its dE/dP is −62.6 meV per GPa.", "The integral of the spin density's size, which is 0.17 μB per atom, changes by −0.12% when squeezed and by +0.14% when stretched, so d ln m/d ln V is 0.07."]}, "run_times": {"this_property": ["r²SCAN+rVV10 relaxation in a fixed cell, 11 runs (36 atoms, 120 k-points, spin-polarised): from 2.1 min (5 steps) to 4.6 min (8 steps) on 16 vCPUs (AMD EPYC), summing to 36 min.", "r²SCAN+rVV10 single point with band energies, 3 runs (36 atoms, 120 k-points, bands at 77 k-points, spin-polarised): 54 to 68 s each on 16 vCPUs (AMD EPYC), summing to 3.0 min.", "Together these used 10 vCPU-hours."]}}